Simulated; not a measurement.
{"formula": "Ca2Rh3PtSn4", "space_group": "P-4m2", "property": "relaxed structure and formation energy", "method": {"name": "r²SCAN", "program": "dft", "known_error": "On alloys and other crystals with few anions or none in our tests, it missed measured formation enthalpies by 0.05 eV per atom and volumes by 1.5% on average. Its competing phases and elements may have used any of our builds. Put on one zero, their energies agreed within 0.13 meV per atom in nine of ten, but about one magnetic run in fifty ended in another state."}, "notes": ["A learned potential took the relaxation's first steps, and DFT finished it. No distortion of lower symmetry was looked for, except any that an order of spins or orbitals brings, so the crystal may be unstable against one.", "The values with spin–orbit coupling rest on a further run, with no atom moved. All the others leave it out.", "The hull is built from a list of measured and predicted phases of these elements, in the same method. Most of those were relaxed by a learned potential and then loosely by DFT, which in a few left the potential's cell as it was.", "In our tests the cohesive energies of 22 transition metals missed by 0.4 eV per atom on average, and a compound carries its elements' errors in proportion.", "The states at the Fermi level are averaged over about 0.1 eV.", "A label such as Rh1 counts that element's sites, in the structure's order.", "The formation energy is relative to fcc Ca, fcc Rh, fcc Pt and grey Sn.", "Our list of phases has no other structure of this formula, so none was compared.", "r²SCAN puts grey tin, the reference for Sn, about 0.1 eV per atom too far below white tin, the metal (against the real difference in Mehl et al., arXiv:2010.07168). So a metal's formation energy can be about 0.1 eV too high for each Sn atom, as our fit to measured intermetallics also finds, with a wide scatter. That changes its energy above the hull only where elemental Sn is a competing phase."], "structure": {"cell": {"a": 4.382, "c": 11.136}, "sites": [["Ca", "2g", 0, 0.5, 0.2497], ["Rh", "1a", 0, 0, 0], ["Rh", "2g", 0, 0.5, 0.6339], ["Pt", "1b", 0.5, 0.5, 0], ["Sn", "1c", 0.5, 0.5, 0.5], ["Sn", "1d", 0, 0, 0.5], ["Sn", "2g", 0, 0.5, 0.8663]], "relaxed_in": "r²SCAN", "before_relaxation": {"source": "a calculated one from the Alexandria database", "space_group": "P-4m2", "cell": {"a": 4.545, "c": 10.702}, "sites": [["Ca", "2g", 0, 0.5, 0.2424], ["Rh", "1a", 0, 0, 0], ["Rh", "2g", 0, 0.5, 0.629], ["Pt", "1b", 0.5, 0.5, 0], ["Sn", "1c", 0.5, 0.5, 0.5], ["Sn", "1d", 0, 0, 0.5], ["Sn", "2g", 0, 0.5, 0.8703]]}}, "values": {"formation_energy_eV_per_atom": -0.671, "energy_above_hull_meV_per_atom": 56, "cohesive_energy_eV_per_atom": 4.59, "band_gap_eV": 0.0, "states_at_fermi_level_per_eV_per_atom": 0.6, "unenhanced_sommerfeld_coefficient_mJ_per_K2_per_mol_of_atoms": 1.42, "density_g_per_cm3": 8.22, "volume_Å3_per_atom": 21.38, "magnetic_order": "none", "formation_energy_with_spin_orbit_eV_per_atom": -0.661, "band_gap_with_spin_orbit_eV": 0.0, "states_at_fermi_level_with_spin_orbit_per_eV_per_atom": 0.61, "dimensions_of_bonding": 3, "is_polar": false, "nearest_neighbours_Å": {"Rh–Sn": 2.59, "Pt–Sn": 2.65, "Ca–Sn": 3.36}, "neighbours": {"Ca": "8 Sn (4 at 3.36 and 4 at 3.55 Å), 6 Rh (4 at 3.36 and 2 at 3.54 Å) and 2 Pt at 3.54 Å", "Rh1": "4 Sn at 2.65 Å, 4 Pt at 3.10 Å and 4 Ca at 3.54 Å", "Rh2": "5 Sn (1 at 2.59 and 4 at 2.65 Å) and 4 Ca at 3.36 Å", "Pt": "4 Sn at 2.65 Å, 4 Rh at 3.10 Å and 4 Ca at 3.54 Å", "Sn1 and Sn2": "4 Rh at 2.65 Å, 4 Sn at 3.10 Å and 4 Ca at 3.55 Å [distorted cuboctahedron]", "Sn3": "3 Rh (1 at 2.59 and 2 at 2.65 Å), 2 Pt at 2.65 Å and 4 Ca at 3.36 Å"}, "lowest_mixture_of_other_formulas": [{"formula": "CaRh2Sn2", "space_group": "P4/nmm", "share_of_atoms": 0.5, "formation_energy_eV_per_atom": -0.658, "structure_is_from": "Alexandria"}, {"formula": "CaPtSn", "space_group": "Pnma", "share_of_atoms": 0.3, "formation_energy_eV_per_atom": -1.0, "structure_is_from": "the Materials Project"}, {"formula": "RhSn", "space_group": "Pnma", "share_of_atoms": 0.2, "formation_energy_eV_per_atom": -0.488, "structure_is_by_analogy": true}], "energy_above_that_mixture_meV_per_atom": 56}, "notes_on_the_results": {"notes": ["The RhSn in the mixture lies 27 meV per atom below a measured form, which is in space group P2_13 (COD 1538742).", "No lower state came from starting with parallel or opposed spins. The first, coarse run had moments, which died in the relaxation."]}, "run_times": {"relaxation_and_ground_state": ["The learned potential PET-MAD, first guess at the structure, which DFT may not use (10 atoms): 11 s on 4 vCPUs (Intel Xeon).", "r²SCAN single point, 10 runs: from 14 s (10 atoms, 144 k-points, spin-polarised, light settings) to 60 s (20 atoms, 72 k-points, spin-polarised, light settings) on 4 vCPUs, summing to 4.0 min.", "r²SCAN single point (20 atoms, 72 k-points, spin-polarised, light settings): 39 s on 16 vCPUs (AMD EPYC).", "r²SCAN relaxation, 2 runs (10 atoms, 192 k-points, spin-polarised, 8 steps): 36 to 40 s each on 16 vCPUs (AMD EPYC).", "r²SCAN single point with band energies (10 atoms, 200 k-points, bands at 121 k-points): 21 s on 16 vCPUs (AMD EPYC).", "r²SCAN single point with density of states (10 atoms, 147 k-points, 1,176-point k-mesh for the density of states): 15 s on 16 vCPUs (AMD EPYC).", "r²SCAN+SOC single point with density of states (10 atoms, 147 k-points, 1,176-point k-mesh for the density of states): 52 s on 16 vCPUs (AMD EPYC).", "Together these used 71 vCPU-minutes."]}}